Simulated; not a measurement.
{"formula": "K3NpV2Se6", "space_group": "C2/m", "property": "orbital make-up of the electronic states", "method": {"name": "r²SCAN+rVV10, with Löwdin's projections of the states", "program": "our DFT code", "known_error": "In our tests on 61 crystals, our DFT code and VASP agreed within 0.05 eV on a centre and 1 point on a share nine times in ten, but another choice of orbitals often changes a share by 10 to 60% of itself, and typically moves a centre by 0.1 eV, or by 0.3 for an early metal's d and 0.7 for a metal's p."}, "notes": ["Our DFT code projects the states on free atoms' orbitals, made orthogonal by Löwdin's method, and our own script averages over energy, so counts and shares are approximate.", "A shell's centre is the mean energy of the middle 80% of its filled states, over all its element's atoms, and its marks are the means around their 10% and 90% points. Its count includes its share of the bonds, so a formally empty shell has one too.", "Energies are from the Fermi level, and states are counted down to −12 eV, or −17 for K 3p, Np 6d, V 3d and Se 4p. A shell may have gaps between its marks, so its centre is a mean and needn't be a level. Weight in a distant band can pull a mark far out, and the centre too.", "In reality the 5f states of Np are much changed by spin–orbit coupling and by correlation, which are left out, so their figures are only a rough guide.", "Densities of states are of both spins, and are converged to about 5%, except beside narrow peaks and in dips. Those at the Fermi level are averaged over about 0.1 eV, so beside a steep edge they take in its tail.", "The empty d shell of K isn't projected on, though those of Ca, Sr and Ba are. So the other atoms' figures take in part of that weight, and can read up to about a fifth higher than they would beside one of those three.", "The rest of the states lies in shells that aren't named, such as most elements' outer s, or in no orbital, as between the atoms. Most metals' empty p shells aren't projected on, so their neighbours' counts and shares take in part of that weight.", "The d shell of Np is wide enough to take in part of the neighbours' states, so its weight in the filled states and at the Fermi level can be too high.", "These states are calculated without spin–orbit coupling, which would split Se 4p.", "The remaining notes are on the crystal's structure and ground state.", "A partly filled 5f shell has several states in r²SCAN, and a calculation can end in one that is up to 0.1 eV per atom above the lowest, with another gap and another ranking of the magnetic orders.", "The ground state's moments on neptunium are the spins alone, without the orbital moments that spin–orbit coupling brings. The real moments on neptunium, and their order, may be quite different, or they may vanish.", "Without a U, r²SCAN+rVV10 can turn an insulating sulfide or selenide with moments into a metal, as r²SCAN did GaV₄S₈ in our tests, though most such metals had no gap in HSE06 either.", "r²SCAN+rVV10 can give a metal moments that are too large, or that the real one lacks, and can choose the wrong order."], "caution": "The crystal's structure or ground state is in some doubt; see the notes after the results.", "values": {"filled_shells": {"K 3p": {"electrons_per_atom": 6.0, "centre_eV": -14.36, "lower_mark_eV": -14.6, "upper_mark_eV": -14.0}, "Np 6d": {"electrons_per_atom": 2.3, "centre_eV": null, "lower_mark_eV": null, "upper_mark_eV": -1.9}, "Np 5f": {"electrons_per_atom": 4.0, "centre_eV": -1.08, "lower_mark_eV": -2.3, "upper_mark_eV": -0.6}, "V 3d": {"electrons_per_atom": 3.6, "centre_eV": -1.35, "lower_mark_eV": -3.5, "upper_mark_eV": -0.2}, "Se 4p": {"electrons_per_atom": 4.8, "centre_eV": -2.71, "lower_mark_eV": -4.1, "upper_mark_eV": -1.5}}, "states_at_the_fermi_level_per_eV_per_atom": 0.61, "mean_states_per_eV_per_atom_in_ranges_from_the_fermi_level": {"−1.5 to 0 eV": 0.56, "−0.3 to 0 eV": 0.43, "0 to 0.3 eV": 0.29, "0 to 1.5 eV": 0.28}, "shares_at_the_fermi_level_percent": {"V 3d": 80, "Se 4p": 9, "Np 5f": 8, "Np 6d": 1, "the rest": 3}, "states_at_the_fermi_level_per_eV_per_atom_of_its_element": {"Np 6d": 0.079, "Np 5f": 0.57, "V 3d": 2.93, "Se 4p": 0.11}}, "structure": {"cell": {"a": 6.863, "b": 11.888, "c": 7.827, "beta": 107.09}, "sites": [["K", "2a", 0, 0, 0], ["K", "4g", 0, 0.3378, 0], ["Np", "2d", 0, 0.5, 0.5], ["V", "4h", 0, 0.1671, 0.5], ["Se", "4i", 0.2108, 0, 0.6924], ["Se", "8j", 0.2416, 0.3234, 0.6943]], "relaxed_in": "r²SCAN+rVV10", "starting_structure": "a calculated one from the Alexandria database"}, "ground_state": {"method": "r²SCAN+rVV10", "program": "our DFT code", "energy_above_hull_meV_per_atom": 6, "magnetic_order": "ferromagnetic", "kind_of_order_is_decided_in_this_method": false}, "notes_on_the_results": {"notes": ["Part of Np 6d lies far down, among the s bands, which pull its lower mark down to −12.8 eV, and can pull its centre too, which comes out at −4.56 eV, so neither is given as a value.", "Within 1.5 eV of the Fermi level the density of states, per eV and atom and averaged over about 0.1 eV, is highest (0.96) at −0.90 eV. It stays above half of that from −1.03 to −0.78 eV. Unaveraged, it is under 0.002, as in a gap or a very light band, from about +0.13 to +0.78 eV.", "The remaining notes are on the crystal's structure and ground state.", "The magnetic order is undecided, since the lowest states are too close to rank with confidence.", "The ground state's Fermi level lies about 0.1 eV below a gap of about 0.7 eV, with 1 hole between them for every 12 atoms. r²SCAN puts the filled 5f levels of neptunium too high and the empty ones too low, which can close a gap, and then makes its magnetic order unreliable."]}, "run_times": {"this_property": ["Our DFT code, r²SCAN+rVV10 single point with density of states (12 atoms, 180 k-points, 1,296-point k-mesh for the density of states, spin-polarised): 94 s on 16 vCPUs (AMD EPYC)."]}}